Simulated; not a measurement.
{"formula": "Ca6CuN", "space_group": "C2/m", "property": "orbital make-up of the electronic states", "method": {"name": "r²SCAN+rVV10, with Löwdin's projections of the states", "program": "our DFT code", "known_error": "In our tests on 61 crystals, our DFT code and VASP agreed within 0.05 eV on a centre and 1 point on a share nine times in ten, but another choice of orbitals often changes a share by 10 to 60% of itself, and typically moves a centre by 0.1 eV, or by 0.3 for an early metal's d and 0.7 for a metal's p."}, "notes": ["Our DFT code projects the states on free atoms' orbitals, made orthogonal by Löwdin's method, and our own script averages over energy, so counts and shares are approximate.", "A shell's centre is the mean energy of the middle 80% of its filled states, over all its element's atoms, and its marks are the means around their 10% and 90% points. Its count includes its share of the bonds, so a formally empty shell has one too.", "What a shell has below the lowest energy that is counted, as in the 2s bands of N, O and F, is left out, so its count can be short.", "Energies are from the Fermi level, and states are counted down to −12 eV. A shell may have gaps between its marks, so its centre is a mean and needn't be a level. Weight in a distant band can pull a mark far out, and the centre too.", "Densities of states are of both spins, and are converged to about 5%, except beside narrow peaks and in dips. Those at the Fermi level are averaged over about 0.1 eV, so beside a steep edge they take in its tail.", "The rest of the states lies in shells that aren't named, such as most elements' outer s, or in no orbital, as between the atoms. Most metals' empty p shells aren't projected on, so their neighbours' counts and shares take in part of that weight.", "The empty d shell of Ca is projected on for the shares, and not for the counts.", "The d shell of Ca is wide enough to take in part of the neighbours' states, so its weight at the Fermi level can be too high."], "structure": {"cell": {"a": 6.802, "b": 11.387, "c": 6.552, "beta": 106.24}, "sites": [["Ca", "4i", 0.2518, 0, 0.7031], ["Ca", "8j", 0.1973, 0.3481, 0.7391], ["Cu", "2a", 0, 0, 0], ["N", "2d", 0, 0.5, 0.5]], "relaxed_in": "r²SCAN+rVV10", "starting_structure": "a calculated one from the Alexandria database"}, "values": {"filled_shells": {"Cu 3d": {"electrons_per_atom": 9.9, "centre_eV": -3.11, "lower_mark_eV": -3.3, "upper_mark_eV": -3.0}, "N 2p": {"electrons_per_atom": 4.9, "centre_eV": -2.76, "lower_mark_eV": -3.3, "upper_mark_eV": -1.5}}, "states_at_the_fermi_level_per_eV_per_atom": 0.64, "mean_states_per_eV_per_atom_in_ranges_from_the_fermi_level": {"−1.5 to 0 eV": 0.49, "−0.3 to 0 eV": 0.63, "0 to 0.3 eV": 0.73, "0 to 1.5 eV": 0.92}, "shares_at_the_fermi_level_percent": {"Ca 3d": 61, "N 2p": 3, "the rest": 36}, "states_at_the_fermi_level_per_eV_per_atom_of_its_element": {"Ca 3d": 0.52, "Cu 3d": 0.024, "N 2p": 0.16}}, "ground_state": {"method": "r²SCAN+rVV10", "program": "our DFT code", "energy_above_hull_meV_per_atom": 81, "magnetic_order": "none"}, "notes_on_the_results": {"notes": ["Within 1.5 eV of the Fermi level the density of states, per eV and atom and averaged over about 0.1 eV, is highest (1.27) at +1.10 eV. Within 1.5 eV of the Fermi level it is lowest (0.28) at the lower end of that range."]}, "run_times": {"this_property": ["Our DFT code, r²SCAN+rVV10 single point with density of states, 2 runs (8 atoms, 294 k-points, 1,584-point k-mesh for the density of states): 47 s each on 16 vCPUs (Intel Xeon).", "Of these, the runs added for the analysis of the shells (methods run: r²SCAN+rVV10) used 13 vCPU-minutes.", "Of these, the runs added for the analysis of the Fermi level (methods run: r²SCAN+rVV10) used 13 vCPU-minutes.", "A calculation may also rest on runs that weren't added for it."]}}